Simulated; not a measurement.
{"formula": "HfTe2", "space_group": "P-3m1", "property": "core-level shift in X-ray photoemission", "of": {"line": "Hf 4f", "reference": "hafnium, in space group 194"}, "method": {"name": "r²SCAN without spin–orbit coupling, with a core electron lifted to the Fermi level on one atom in a supercell of 54 atoms, and the valence electrons relaxed (ΔSCF). Our own script subtracts the reference crystal's result", "program": "VASP 6.6.1", "known_error": "In our tests on 43 lines of metals it missed the measured shifts by 0.3 eV on average, and Pd's and Pt's in intermetallics were about 0.6 too high."}, "notes": ["A positive shift is a higher binding energy than the reference's. The initial-state part is from the level's depth in the ground state, and the screening part is positive where the hole is screened less well than in the reference. Satellites, vibrations and surfaces are left out.", "The level's depth is from the crystal's own cell, and the screening part from two runs of the supercell with the same settings, with the hole and without. There the hole's atom is a species of its own, and the others may have softer PAW files.", "The reference was calculated at its measured structure."], "values": {"binding_energy_from_the_fermi_level_eV": 15.63, "binding_energy_shift_eV": 1.43, "initial_state_part_eV": 1.39, "screening_part_eV": 0.04, "counted_from": "the Fermi level", "reference_counted_from": "the Fermi level"}, "structure": {"cell": {"a": 3.977, "c": 6.758}, "sites": [["Hf", "1a", 0, 0, 0], ["Te", "2d", "1/3", "2/3", 0.2579]], "relaxed_in": "r²SCAN+rVV10", "starting_structure": "a calculated one from the Materials Project"}, "ground_state": {"method": "r²SCAN+rVV10", "program": "our DFT code", "energy_above_hull_meV_per_atom": 0, "magnetic_order": "none"}, "notes_on_the_results": {"notes": ["The remaining notes are on the crystal's structure and ground state.", "Spin–orbit coupling takes the ground state's density of states at the Fermi level from 0.12 to 0.21 per eV per atom."]}, "run_times": {"this_property": ["VASP, r²SCAN ground state with its core levels, 2 runs: 29 s (2 atoms, 5,733 k-points) and 34 s (3 atoms, 2,890 k-points) on 16 vCPUs (AMD EPYC).", "VASP, r²SCAN ΔSCF core-level binding energy from a ground state and a core-hole run, 2 runs: 8.0 min (36 atoms, 48 k-points) and 37 min (54 atoms, 18 k-points) on 16 vCPUs (AMD EPYC).", "Together these used 12 vCPU-hours.", "Its runs, timed or not, include those on its reference."]}}